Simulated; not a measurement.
{"formula": "BaZrO3", "space_group": "I4/mcm", "property": "vacancy", "of": {"defect": "O vacancy", "site": ["O", "4a", 0, 0, 0.25], "charge": 0}, "method": {"name": "r²SCAN supercell, relaxed in a fixed cell", "program": "dft", "known_error": "In 25 pure metals the vacancy's energy was 0.3 eV from the measured one on average and up to 1.1 eV off, and O's in twelve oxides 0.8 eV and up to 1.9; no alloy or metallic compound was checked, and of magnetic compounds only two oxides, whose O vacancies were 0.3 and 0.9 eV too high."}, "notes": ["It is in a supercell of 60 atoms that repeats every 10.3 Å.", "In the compound the chemical potential of O is at most its element's, and wherever it is lower, the vacancy costs less by as much.", "Only the neutral defect was calculated, though in a crystal with a gap a charged one may cost less.", "An element's sites are numbered in the order in which the structure lists them.", "The remaining notes are on the crystal's structure and ground state.", "The gap in r²SCAN is typically 20 to 30% too narrow, by our tests."], "values": {"formation_energy_with_its_atom_put_in_its_element_eV": 7.01, "the_same_with_no_atom_moved_eV": 7.05, "element_as": "O₂ molecules", "change_of_net_moment_muB": 0.0}, "structure": {"cell": {"a": 5.946, "c": 8.412}, "sites": [["Ba", "4b", 0, 0.5, 0.25], ["Zr", "4c", 0, 0, 0], ["O", "4a", 0, 0, 0.25], ["O", "8h", 0.2429, 0.7429, 0]], "relaxed_in": "r²SCAN", "starting_structure": "a calculated one from the Materials Project"}, "ground_state": {"method": "r²SCAN", "program": "dft", "energy_above_hull_meV_per_atom": 0, "magnetic_order": "none"}, "notes_on_the_results": {"notes": ["Of the sites that DFT relaxed, the cheapest is O1.", "Relaxing moves the nearest atoms: 2 Zr by 0.01 Å outwards on average.", "The crystal's gap in r²SCAN is 3.74 eV, and the vacancy leaves 2.0 electrons in it, about 3.2 eV above the valence band.", "A learned potential (PET-OMat) gave DFT its first guesses, and found no other low minimum by pushing the atoms around this vacancy. Also relaxed: O2, at the same energy (its largest move is O's 0.09 Å and its highest filled level lies about 3.2 eV above the valence band)."]}, "run_times": {"this_property": ["The learned potential PET-OMat, relaxations of a supercell with a vacancy (59 atoms, 2 defect positions): 47 s on 16 vCPUs (AMD EPYC).", "r²SCAN relaxation in a fixed cell, 3 runs (8 k-points): from 32 s (60 atoms, 6 steps) to 53 s (59 atoms, 8 steps) on 16 vCPUs (AMD EPYC), summing to 2.1 min.", "r²SCAN single point, 9 runs: from 15 s (59 atoms, 8 k-points) to 47 s (60 atoms, 3×3×3 k-mesh) on 16 vCPUs (AMD EPYC), summing to 5.2 min.", "r²SCAN single point, 2 runs (10 atoms): 7 s (48 k-points) and 14 s (162 k-points) on 4 vCPUs (AMD EPYC).", "Together these used 2.2 vCPU-hours.", "Its runs, timed or not, include those on the perfect crystal, but not any shared ones behind its element's energy."]}}